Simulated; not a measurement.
{"formula": "Na2CrO4", "space_group": "Cmcm", "property": "lattice thermal conductivity", "of": {"temperature_K": 600}, "method": {"name": "the phonons' Boltzmann equation with three-phonon, four-phonon and isotope scattering, and wave-like tunnelling between branches, on forces from r²SCAN", "program": "The DFT code, phono3py 4.13 and FourPhonon 1.3, with our own scripts for the force constants", "known_error": "In our tests near 300 K, some in PBEsol, crystals that were too anharmonic for this method or had imaginary modes came out at 0.3 to 4 times the measured value."}, "notes": ["An element's sites are numbered in the order in which the structure lists them.", "Wavevectors q are in the reciprocal axes of the conventional cell. After ≡ comes the shortest equivalent one.", "The remaining notes are on the crystal's structure and ground state.", "In a chromate or an alkali metal's vanadate, the gap in r²SCAN can be too wide, as four were by 15 to 23% in our tests."], "caution": "Some of these results are doubtful; see the notes after them.", "values": {"conductivity_W_per_m_K": null}, "structure": {"cell": {"a": 5.839, "b": 9.152, "c": 7.085}, "sites": [["Na", "4a", 0, 0, 0], ["Na", "4c", 0, 0.3139, 0.25], ["Cr", "4c", 0, 0.6458, 0.25], ["O", "8f", 0, 0.2506, 0.5629], ["O", "8g", 0.2297, 0.5405, 0.25]], "relaxed_in": "r²SCAN", "starting_structure": "a measured one from the Crystallography Open Database"}, "ground_state": {"method": "r²SCAN", "program": "dft", "energy_above_hull_meV_per_atom": 0, "magnetic_order": "none"}, "notes_on_the_results": {"notes": ["The conductivity isn't settled, since at 600 K the calculated widths of its phonons are on average 37.7% of their frequencies, counting none as over 100%, and we trust this perturbation theory only up to 8%. Without four-phonon scattering, whose calculated rates are unsure once they are so high, the mean width would be 14.3%. The fitted force constants give no imaginary phonon.", "The solution itself came to 0.82 W/(m K), as a mean over directions. That and the figures below may be far off, and count as no values. In our tests, crystals that were too anharmonic mostly came out at 0.4 to 0.9 times their measured conductivities, but CuI at 4 times. The force constants were fitted to the forces in 100 randomly displaced supercells, with Born charges found by perturbation theory with r²SCAN.", "By direction, the solution came to 0.75 W/(m K) along a, 0.77 along b and 0.94 along c.", "The heat capacity is 2.79 MJ/(m³ K). In displacements as large as classical thermal motion's, the cubic forces are 23% of the harmonic ones. The strongest bonds set that figure, which says little of a loosely held atom. Over all the modes, most of which carry little heat, the phonons' widths are on average 37.7% of their frequencies, and would be 14.3% without four-phonon scattering. Four-phonon collisions make 58% of the scattering of those that carry the heat.", "Half of the heat is carried by phonons below 81 cm⁻¹, and nine tenths below 268, in a spectrum that reaches 1009 and whose widest gap runs from 438 to 889. Half is carried by free paths of over 0.27 nm, in modes that hold 4.0% of the heat capacity. Half is carried by phonons that are faster than 2.4 km/s, and half by those that live longer than 0.13 ps. These medians follow whichever modes still carry the heat, so more scattering can raise them.", "By frequency, in steps of 50 cm⁻¹ from zero, the shares of the heat are 28, 28, 14, 8, 8, 5, 0, 3 and 2%, with 5% above 450. By branch, counted from the lowest at each wavevector, the first 6 carry 8, 21, 7, 9, 7 and 5%, and the other 36 together 44%.", "These are the 8 modes with the largest shares of the heat on this mesh of 630 wavevectors, each with its number of equivalent wavevectors, its frequency, speed and lifetime, and their joint share: branch 2 at q = (0, 1/5, 1/7), ×4, 31 cm⁻¹, 3.1 km/s, 2.7 ps, 3.5%; branch 4 at q = (0, 1/5, 0), ×2, 40 cm⁻¹, 5.3 km/s, 1.2 ps, 3.0%; branch 2 at q = (1/9, 0, 0), ×2, 18 cm⁻¹, 2.8 km/s, 3.5 ps, 2.0%; branch 2 at q = (1/9, 0, 1/7), ×4, 29 cm⁻¹, 3.0 km/s, 1.5 ps, 1.7%; branch 4 at q = (0, 0, 1/7), ×2, 40 cm⁻¹, 5.6 km/s, 0.63 ps, 1.5%; branch 2 at q = (0, 1/5, 0), ×2, 19 cm⁻¹, 2.6 km/s, 2.7 ps, 1.5%; branch 2 at q = (0, 0, 1/7), ×2, 19 cm⁻¹, 2.7 km/s, 2.7 ps, 1.5%; branch 2 at q = (1/9, 1/5, 1/7), ×8, 36 cm⁻¹, 2.7 km/s, 0.75 ps, 1.4%. The modes nearest Γ also stand for the longer waves that the mesh misses, so their shares, and those of the lowest frequencies, depend on the mesh. The four-phonon rates are sampled at random, so the lifetime and share of a mode that is scattered mostly that way can be far off.", "It would be 57% higher without four-phonon scattering, the same with one isotope of each element, and the same by relaxation times, which treat every collision as resisting the flow. Tunnelling between modes gives 80% of it, or 0.65 W/(m K), which is left out of the shares of the heat above. In grains of 100 nm, whose walls scatter every phonon, it is 0.82 W/(m K), or 100% as much. That includes 0.65 W/(m K) of tunnelling, which was calculated again with the walls' scattering added to the modes' widths. Of the heat in those grains, tunnelling aside, half is carried below 82 cm⁻¹ and nine tenths below 269, and the lowest three branches carry 35%. With tunnelling, the conductivity within such a grain is 0.75 W/(m K) along a, 0.76 along b and 0.94 along c. Tunnelling isn't calculated again for the mean values without four-phonon scattering and with one isotope of each element, but is held at 0.65 W/(m K).", "By the fitted force constants, the lowest optical mode at Γ is 34 cm⁻¹, with 62% of its kinetic energy on O (36% on O1 and 26% on O2) and 35% on Na (33% on Na2); and the lowest mode of the waves that double the cell, at the zone-boundary point q = (1, 0, 0) ≡ (0, 1, 0), is 27 cm⁻¹, moving the atoms mostly along a, with 57% of its kinetic energy on Na (39% on Na2 and 18% on Na1) and 36% on O (36% on O2). Under 40 cm⁻¹ the fit can be off by tens of cm⁻¹, and can hide a weak instability. A mode can be low because its atoms are heavy, so these shares needn't show which atom is held most loosely.", "At 600 K its phonons are strongly damped. Heat then also shifts their frequencies, which is left out, and can change the value by a third or more. The widths and the four-phonon share may be too high, and the conductivity too low, since the crystal has stiff bonds, with phonons up to 1009 cm⁻¹, and where such bonds swing, as in a molecular ion, this method can overstate four-phonon scattering.", "In its harmonic spectrum, by frozen waves, a mode at Γ or on the zone's boundary is too soft, beside the calculation's noise, to be sure of its frequency or that it's real."]}, "run_times": {"this_property": ["Drawing of randomly displaced supercells: 2 s on 4 vCPUs (AMD EPYC).", "r²SCAN single point, 80 runs: from 5 s (42 atoms, 12 k-points) to 19 s (70 atoms, 6 k-points) on 16 vCPUs (AMD EPYC), summing to 14 min.", "r²SCAN single point, 24 runs: from 13 s (42 atoms, 6 k-points) to 23 s (56 atoms, 4 k-points) on 4 vCPUs (AMD EPYC), summing to 7.8 min.", "r²SCAN DFPT permittivity and Born charges with their ground state (14 atoms, 48 k-points, further k-points of its own for the field's response): 14 s on 16 vCPUs (AMD EPYC).", "phono3py and FourPhonon, phonon Boltzmann transport with three-phonon scattering and randomly sampled four-phonon processes, after a fit of force constants to given forces (14 atoms, 630 three-phonon q-points): 5.4 min on 16 vCPUs (Intel Xeon).", "Together these used 5.8 vCPU-hours."]}}